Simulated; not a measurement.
{"formula": "Cs2NaBP2", "space_group": "C2/m", "property": "band gap", "method": {"name": "HSE06, without phonons or spin–orbit coupling, but for the values that name the coupling", "program": "dft", "known_error": "In our tests on 150 semiconductors to which it gave 1 to 4 eV, HSE06 missed the measured gap by 0.3 eV on average, and was up to about 1 eV too narrow in ionic ones."}, "notes": ["Coordinates of k are in the reciprocal axes of the conventional cell."], "values": {"band_gap_eV": 2.43, "gap_type": "indirect", "valence_top_at": "zone-boundary point k = (1, 0, 0)", "conduction_bottom_at": "zone-boundary point k = (0.5, 0.5, −0.5)", "least_direct_gap_eV": 2.63, "least_direct_gap_at": "zone-boundary point k = (0.5, 0.5, −0.5)", "band_gap_with_spin_orbit_eV": 2.43}, "structure": {"cell": {"a": 12.627, "b": 5.332, "c": 12.615, "beta": 118.12}, "sites": [["Cs", "4i", 0.0909, 0, 0.4021], ["Cs", "4i", 0.332, 0, 0.8198], ["Na", "4i", 0.3388, 0, 0.1234], ["B", "2a", 0, 0, 0], ["B", "2d", 0, 0.5, 0.5], ["P", "4i", 0.0899, 0, 0.9263], ["P", "4i", 0.3637, 0, 0.3638]], "relaxed_in": "r²SCAN+rVV10", "starting_structure": "a calculated one from the Alexandria database"}, "ground_state": {"method": "r²SCAN+rVV10", "program": "dft", "energy_above_hull_meV_per_atom": 0, "band_gap_eV": 2.04, "magnetic_order": "none"}, "notes_on_the_results": {"notes": ["Spin–orbit coupling doesn't change the gap in r²SCAN on this structure, and so is taken not to change HSE06's."]}, "run_times": {"this_property": ["HSE06 single point with band energies (12 atoms, 30 k-points, bands at 8 k-points): 16 s on 16 vCPUs (AMD EPYC).", "r²SCAN single point, 2 runs (12 atoms): 10 s (30 k-points) and 12 s (120 k-points) on 4 vCPUs.", "r²SCAN single point with band energies (12 atoms, 30 k-points, bands at 78 k-points): 11 s on 16 vCPUs (AMD EPYC).", "r²SCAN single point with band energies (12 atoms, 30 k-points, bands at 18 k-points): 19 s on 4 vCPUs (Intel Xeon).", "r²SCAN+SOC single point with band energies (12 atoms, 30 k-points, with a search for the band edges over many further k-points): 12 s on 16 vCPUs (Intel Xeon).", "Together these used 13 vCPU-minutes.", "Of these, the runs added for a study of the band edges with spin–orbit coupling (methods run: r²SCAN, r²SCAN+SOC) used 8.9 vCPU-minutes.", "A calculation may also rest on runs that weren't added for it."]}}